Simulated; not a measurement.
{"formula": "BaSr(CN2)Cl2", "space_group": "Cm", "property": "spin–orbit splittings at the band edges", "method": {"name": "r²SCAN with spin–orbit coupling", "program": "dft", "known_error": "In our tests on 11 semiconductors with no atom heavier than tellurium, r²SCAN's split-off energies were typically 5% under the measured ones (in Carrier and Wei, arXiv:cond-mat/0403409), while its gaps are usually too narrow, and its spin splittings have had only one test against measurement (Sakano et al., arXiv:1205.3005)."}, "notes": ["The bands, and so the gap, were made self-consistent with spin–orbit coupling, with no atom moved.", "Coordinates of k are in the reciprocal axes of the conventional cell.", "The remaining notes are on the crystal's structure and ground state.", "The gap in r²SCAN is typically 20 to 30% too narrow, by our tests."], "structure": {"cell": {"a": 9.826, "b": 4.423, "c": 7.492, "beta": 97.55}, "sites": [["Ba", "2a", 0, 0, 0], ["Sr", "2a", 0.3603, 0, 0.5436], ["C", "2a", 0.6767, 0, 0.7575], ["N", "2a", 0.563, 0, 0.8094], ["N", "2a", 0.7905, 0, 0.7056], ["Cl", "2a", 0.0479, 0, 0.4316], ["Cl", "2a", 0.3123, 0, 0.1371]], "relaxed_in": "r²SCAN", "starting_structure": "a calculated one from the Open Quantum Materials Database"}, "values": {"r²SCAN_gap_without_the_coupling_eV": 4.53, "r²SCAN_gap_with_the_coupling_eV": 4.53, "valence_top_at": "zone-boundary point k = (1, 0, 0)", "conduction_bottom_at": "Γ", "valence_spin_splitting_meV": 0, "valence_spin_splitting_coefficient_α_eV_Å": "under 0.05", "conduction_spin_splitting_meV": 0, "conduction_spin_splitting_coefficient_α_eV_Å": "under 0.05"}, "ground_state": {"method": "r²SCAN", "program": "dft", "energy_above_hull_meV_per_atom": 8, "magnetic_order": "none"}, "notes_on_the_results": {"notes": ["Without the coupling, neither edge is a threefold level that lies clear of the other bands, so no split-off energy is given.", "Spins at the valence edge: the band's two branches lie within 1 meV of each other. Near the zone-boundary point k = (1, 0, 0) they have no splitting that is linear in k, or one with a coefficient under 0.05 eV Å. The fit gives about 0.014, which is too small to be resolved here.", "Spins at the conduction edge: the band's two branches lie within 1 meV of each other. Near Γ they have no splitting that is linear in k, or one with a coefficient under 0.05 eV Å. The fit gives about 0.011, which is too small to be resolved here."]}, "run_times": {"this_property": ["r²SCAN+SOC single point with band energies (7 atoms, 64 k-points, with a search for the band edges over many further k-points): 10 s on 16 vCPUs (AMD EPYC)."]}}